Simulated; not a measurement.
{"molecule": "HfH2", "what": "The cross section and rate for the ionisation of hafnium dihydride by electrons, with its polarisability, in the gas", "formula": "H2Hf", "about": "Each species is calculated as one molecule in vacuum, in its lowest form found. Molecules are chosen to fill series, and some have never been made.", "series": ["The ions of MH2, in the gas", "The ions of HfHX, in the gas", "The ions of HfX2, in the gas", "The ions of HfCpₙH2, in the gas", "The ions of HfCp₂₋ₙHₙ, in the gas", "The ions of HfHₙ, in the gas", "The ions of HfH2Fₙ, in the gas", "The ions of HfH₂₋ₙFₙ, in the gas", "The ions of HfH2Clₙ, in the gas", "The ions of HfH₂₋ₙClₙ, in the gas", "The ions of HfH₂₋ₙ(NMe2)ₙ, in the gas"], "method": {"structure": "The lowest form found of the neutral, a singlet, from starts that the learned potential OrbMol-v2 proposed. It was relaxed in ωB97X-D3(BJ), in PySCF.", "cross_section": "The binary-encounter-Bethe (BEB) model of Kim and Rudd (Phys. Rev. A 50, 3954), a formula with no fitted constant, on the binding and kinetic energies of Hartree–Fock orbitals from PySCF 2.15.1. Those are in def2-TZVP. The level with the largest share (95%) of the orbital that ωB97X-D3(BJ)'s ion lacks is moved to ωB97M-V's vertical ionisation energy, as is any that lies above that, and the others keep Hartree–Fock's energies, which are often too deep. The rates depend strongly on those levels, so they're rougher than the peak. It's the total over all the ions that a collision gives, but leaves out excitation followed by autoionisation. Orbitals of like energies are listed together. Atoms beyond Ne have that basis uncontracted, and SBKJC core potentials, after Huo and Kim (Chem. Phys. Lett. 319, 576). Ionisation from those cores is left out.", "on_G₀W₀'s_levels": "The same sum, on ωB97X-D3(BJ)'s orbitals in that basis, with their binding energies from PySCF's G₀W₀ (density-fitted, by analytic continuation), and with no level moved. Each estimates a band of the photoelectron spectrum, without spin–orbit coupling, though beyond about 20 eV a real band often breaks up into satellites. Levels that DFT puts deeper than 40 eV only keep DFT's energies, and are marked so. A level's make-up is Löwdin's, in the free atoms' orbitals. Each spin has levels of its own, which only roughly stand for the ion's multiplets.", "dipole_and_polarisability": "ωB97M-V without its VV10 term, in PySCF, with all electrons in x2c-TZVPPall and diffuse functions. The polarisability is the electronic part alone, from the dipole in small static fields."}, "checks_against_measurements": ["On 1 measured peak cross section of a transition metal's compound, BEB on Hartree–Fock's levels is off by 0.30 Å² (2.0%), but that is too few to judge. BEB on G₀W₀'s levels is off by 9.7%.", "The rates, and the cross sections away from the peak, aren't checked.", "On 23 measured first photoelectron bands of transition metals' compounds (mostly closed shells), G₀W₀ is off by a mean of 0.25 eV (2.6%) and at most 0.7 eV, which passes the limit of 5% that was set beforehand. Their deeper levels aren't checked.", "On 16 measured polarisabilities (of hydrides, halides, three metallocenes and OsO4), ωB97M-V is off by a mean of 0.31 Å³ (3.6%), which passes the limit of 6% that was set beforehand, as do its trends. It had no case like this one, so this counts as unchecked."], "doubts": ["Some of these results are doubtful; see the notes after them."], "vertical_ionisation_energy_eV": {"ωB97M-V": 7.31, "PBE0-D3(BJ)": 7.28, "r²SCAN-D4": 7.36, "B2GP-PLYP-D3(BJ)": 7.21, "CCSD(T)": 7.3}, "Hartree–Fock_orbitals_[binding_eV,kinetic_eV,electrons]": [[7.6, 21.9, 2, "moved to the ionisation energy"], [10.8, 17.5, 2], [12.3, 14.7, 2], [44.7, 43.9, 4], [45.5, 43.1, 2], [81.8, 33.2, 2]], "BEB_cross_section_Å²": {"8 eV": 0.241, "10 eV": 0.951, "12 eV": 1.73, "15 eV": 3.14, "20 eV": 4.84, "30 eV": 6.43, "50 eV": 7.0, "70 eV": 6.79, "100 eV": 6.19, "200 eV": 4.54, "500 eV": 2.53, "1000 eV": 1.51}, "its_peak": {"eV": 50, "Å²": 7.0}, "BEB_rate_coefficient_for_Maxwellian_electrons_m³_per_s": {"kT = 2 eV": {"value": 1e-15, "with_the_methods'_highest_and_lowest_ionisation_energies": [1e-15, 1.1e-15]}, "kT = 3 eV": {"value": 5.1e-15, "with_the_methods'_highest_and_lowest_ionisation_energies": [5e-15, 5.3e-15]}, "kT = 5 eV": {"value": 2.1e-14, "with_the_methods'_highest_and_lowest_ionisation_energies": [2.1e-14, 2.2e-14]}, "kT = 10 eV": {"value": 7.5e-14, "with_the_methods'_highest_and_lowest_ionisation_energies": [7.4e-14, 7.6e-14]}}, "on_G₀W₀'s_levels": {"G₀W₀_levels_[binding_eV,kinetic_eV,electrons,make-up]": [[7.1, 22.0, 2, "53% Hf 5d, 40% Hf 6s"], [10.3, 18.4, 2, "73% H 1s, 22% Hf 5d"], [11.7, 14.9, 2, "55% H 1s, 29% Hf 6s"], [41.3, 43.7, 6, "99% Hf 5p", "DFT's"], [73.7, 33.7, 2, "99% Hf 5s", "DFT's"]], "BEB_cross_section_Å²": {"8 eV": 0.337, "10 eV": 1.08, "12 eV": 2.03, "15 eV": 3.58, "20 eV": 5.34, "30 eV": 6.94, "50 eV": 7.5, "70 eV": 7.26, "100 eV": 6.61, "200 eV": 4.83, "500 eV": 2.69, "1000 eV": 1.6}, "its_peak": {"eV": 50, "Å²": 7.5}, "BEB_rate_coefficient_for_Maxwellian_electrons_m³_per_s": {"kT = 2 eV": 1.2e-15, "kT = 3 eV": 5.9e-15, "kT = 5 eV": 2.4e-14, "kT = 10 eV": 8.2e-14}, "agreement": "Its first level, at 7.11 eV, is 2% below ωB97M-V's vertical ionisation energy without its spin–orbit shift. Its peak is 7% above that on Hartree–Fock's levels, and its rate at kT = 3 eV is 16% above theirs."}, "in_ωB97M-V": {"dipole_moment_D": 1.41, "mean_polarisability_Å³": 10.9}, "atoms_in_ωB97X-D3(BJ)_Å": "Hf 0.000 0.000 0.000; H 1.757 0.564 0.131; H -1.355 0.797 -0.974", "notes_on_the_results": {"doubts": ["In ωB97M-V, HfH2 is a mixture of spins (⟨S²⟩ is 0.32, against 0.00 for a pure singlet), and no energy is corrected for that."]}, "run_times": ["ωB97X-D3(BJ) relaxations of a neutral species, with its vibrations, and its single points in four functionals and with spin–orbit coupling, and its ions at that structure, its Hartree–Fock orbitals and its dipole in small fields, in PySCF (3 atoms): 268 s on 4 vCPUs (AMD EPYC).", "ωB97X-D3(BJ) single points of a neutral and its cation, with the neutral's Hartree–Fock orbitals and G0W0 levels, in PySCF (3 atoms): 32 s on 4 vCPUs (AMD EPYC)."]}